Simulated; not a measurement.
{"formula": "PaWO4", "space_group": "I-4m2", "property": "electric field gradients and quadrupole couplings", "method": {"name": "r²SCAN+U (U = 3 eV on W)", "program": "dft", "known_error": "In our tests on 74 crystals, none a known magnet or with a U, 83 quadrupole couplings lay typically 10% from the measured ones, but small ones can be far off, and in four salts with nearly degenerate d orbitals Fe's Mössbauer splittings were mostly 1.6 to 3 times too large."}, "notes": ["The gradients are for atoms at rest. Vzz is the tensor's principal value of largest size. A coupling is the size of eQVzz/h, for the isotope's tabulated quadrupole moment Q (Stone, IAEA, INDC(NDS)-0833, 2021). A site's number counts its element's sites in the structure's order.", "Spin–orbit coupling is left out, which can move the gradients at and beside Pa and W. In our tests it moved some heavy elements' by next to nothing, and Bi's in Bi₂Se₃ by over half.", "We haven't compared a gradient at W with measurement, so the known error doesn't cover it.", "The gradients are those of the magnetic state, whose order, uneven filling of the orbitals or slight distortion can give a site a gradient or an asymmetry that the structure's symmetry forbids. Where it makes a site's atoms differ, the largest is given. An NQR line leaves out the hyperfine field of that order, which would split it.", "The remaining notes are on the crystal's structure and ground state.", "Few compounds of Pa have been made, so a missing competing phase is likelier than usual.", "The gap in r²SCAN+U may be too narrow, but a U on Mo or W can also open a gap in a crystal that is really a metal.", "The magnetic orders were compared without spin–orbit coupling, which is strong on W, and can change which is lowest.", "r²SCAN+U can choose the wrong magnetic order, or give one to a crystal that really has none."], "caution": "The crystal's structure or ground state is in some doubt; see the notes after the results.", "structure": {"cell": {"a": 4.284, "c": 10.063}, "sites": [["Pa", "2a", 0, 0, 0], ["W", "2c", 0, 0.5, 0.25], ["O", "4e", 0, 0, 0.2169], ["O", "4f", 0, 0.5, 0.0395]], "relaxed_in": "r²SCAN+U (U = 3 eV on W)", "starting_structure": "a calculated one from the Alexandria database"}, "values": {"sites": {"Pa": {"Vzz_1e21_V_per_m2": null}, "W": {"Vzz_1e21_V_per_m2": -7.52, "asymmetry": 0.01}, "O1": {"Vzz_1e21_V_per_m2": 5.76, "asymmetry": 0.43, "Vzz_axis": "at right angles to c (towards a neighbouring W)", "isotope": "17O", "quadrupole_coupling_size_MHz": 3.56, "highest_NQR_line_MHz": 1.03}, "O2": {"Vzz_1e21_V_per_m2": 3.41, "asymmetry": 0.31, "Vzz_axis": "along c (towards a neighbouring W)", "isotope": "17O", "quadrupole_coupling_size_MHz": 2.11, "highest_NQR_line_MHz": 0.621}}}, "ground_state": {"method": "r²SCAN+U", "program": "dft", "energy_above_hull_meV_per_atom": 219, "magnetic_order": "antiferromagnetic"}, "notes_on_the_results": {"notes": ["In 10²¹ V/m², Vzz comes out as −2.13 (asymmetry 0.13) at Pa. That isn't given as a value, since the f shell may be partly filled, and this calculation can't be relied on for which of its orbitals are filled.", "By Löwdin's projections, O1's p orbital along the axis of Vzz holds 1.57 electrons, and the two across it 1.67 each on average; O2's p orbital along the axis of Vzz holds 1.58 electrons, and the two across it 1.62 each on average. These counts move charge from anions to cations, so they compare only between sites with like neighbours, and to about 0.03 electron. In our tests an imbalance of under 0.2 electron followed the gradient poorly.", "The remaining notes are on the crystal's structure and ground state.", "The lowest calculated mixture of competing phases rests on the fitted energy of W, with which that metal's compounds are usually off by 0.1 eV for each of its atoms, and seldom by over 0.3. Alloys and other metal-rich compounds of W are left out in r²SCAN+U, and one of them might lower the mixture."]}, "run_times": {"this_property": ["r²SCAN+U single point with electric field gradients (12 atoms, 192 k-points, spin-polarised): 2.2 min on 4 vCPUs (Intel Xeon).", "r²SCAN+U single point (12 atoms, 192 k-points, spin-polarised): 3.4 min on 4 vCPUs (Intel Xeon).", "Together these used 22 vCPU-minutes."]}}